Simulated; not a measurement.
{"material": "CuAu(101) on RuO₂(101) (rutile structure)", "family": "metal films on metallic oxides", "design": {"metal": "CuAu(101)", "substrate": "RuO2(101)"}, "interface": "CuAu(101) on RuO₂(101) (rutile structure)", "metal_structure": "L1₀", "model": "A clean film on a clean face, at 0 K. It is strained to a common cell with at least six of its atoms to a layer, and never to a smaller one or a multiple of that, even where the two lattices match, so it usually meets the face at many different sites. The work of adhesion is the work to part them, or twice the metal's surface energy if that is less. The contact angle follows from it by the Young–Dupré equation.", "method": "r²SCAN+rVV10 with PAW at 450 eV, in the DFT code. The learned potential PET-MAD searched for the face's reconstruction and the film's placing, and DFT relaxed the lowest that it found, with the ceramic's lower half held and the film's outer layers rigid. There is no dipole correction. Each material's crystal and surface energy, and an insulator's band edges, were calculated once beforehand, and aren't among this design's timed runs.", "check_against_measurements": {"summary": "No measurement of wetting was found for these crystals, so the values are unchecked. On insulating oxides and halides, the same method's changes were 0.73 J/m² off, against 0.84 for predicting none.", "properties": {}}, "known_limit": "The work to part is the strained film's, while the metal's surface energy is the unstrained one. The contact angle, the cap on the work of adhesion and any interface energy therefore mix the two, and may be biased where the strain changes the film's area by over 5%, as it does in this cell. The size of that bias wasn't calculated. There is no Hubbard U, and no spin unless the metal is a magnet, so the oxide's metal ions at the cut face may be poorly described.", "warnings": ["The film is perfectly ordered, and none of its elements is let gather at a face. Its contact angle is only formal."], "work_of_adhesion_J_per_m2": 1.52, "work_to_part_J_per_m2": 1.52, "work_to_part_before_sides_relax_J_per_m2": 1.96, "work_to_part_by_PET_MAD_J_per_m2": 0.99, "given_back_as_sides_relax_J_per_m2": {"film": 0.17, "ceramic": 0.26}, "contact_angle_degrees": 85, "metal_surface_energy_J_per_m2": 1.41, "ceramic_surface_energy_mean_of_both_faces_J_per_m2": 1.82, "first_layer_above_highest_ceramic_atom_angstrom": 1.63, "first_layer_to_nearest_ceramic_atom": {"Au–O": {"least_angstrom": 2.19, "mean_angstrom": 2.53, "film_atoms": 7, "film_atoms_near_the_least": 4, "near_means_within_angstrom": 0.35}, "Au–Ru": {"least_angstrom": 2.77, "mean_angstrom": 2.97, "film_atoms": 7, "film_atoms_near_the_least": 5, "near_means_within_angstrom": 0.35}, "Cu–O": {"least_angstrom": 1.88, "mean_angstrom": 2.14, "film_atoms": 7, "film_atoms_near_the_least": 6, "near_means_within_angstrom": 0.35}, "Cu–Ru": {"least_angstrom": 2.66, "mean_angstrom": 2.93, "film_atoms": 7, "film_atoms_near_the_least": 5, "near_means_within_angstrom": 0.35}}, "in_the_top_angstrom_of_a_cell_of_the_bare_face": "2 O and 2 Ru", "area_angstrom2": 97.2, "film_principal_strains": [0.0593, 0.0155], "angle_as_laid_between_film_shortest_in_plane_bond_and_face_shortest_repeat_degrees": 24.5, "k_mesh": [5, 2, 1], "crystals": ["RuO₂ is indexed in P42/mnm, with a = 4.467 Å, c = 3.104 Å, as DFT relaxed it. It started from the Crystallography Open Database's entry 9007541, which PET-MAD relaxed first.", "CuAu is indexed in P4/mmm, with a = 2.845 Å, c = 3.533 Å, as DFT relaxed it. It started from the Crystallography Open Database's entry 9004223, which PET-MAD relaxed first."], "structure_relaxed_by_PET_MAD": {"cell_angstrom": [[-5.439, 0.0, 0.0], [0.0, -17.868, 0.0], [0.0, 0.0, 28.517]], "elements": ["O", "O", "O", "O", "O", "O", "O", "O", "Ru", "Ru", "Ru", "Ru", "Ru", "Ru", "Ru", "Ru", "O", "O", "O", "O", "O", "O", "O", "O", "O", "O", "O", "O", "O", "O", "O", "O", "Ru", "Ru", "Ru", "Ru", "Ru", "Ru", "Ru", "Ru", "O", "O", "O", "O", "O", "O", "O", "O", "O", "O", "O", "O", "O", "O", "O", "O", "Ru", "Ru", "Ru", "Ru", "Ru", "Ru", "Ru", "Ru", "O", "O", "O", "O", "O", "O", "O", "O", "O", "O", "O", "O", "O", "O", "O", "O", "Ru", "Ru", "Ru", "Ru", "Ru", "Ru", "Ru", "Ru", "O", "O", "O", "O", "O", "O", "O", "O", "Cu", "Cu", "Cu", "Cu", "Cu", "Cu", "Cu", "Au", "Au", "Au", "Au", "Au", "Au", "Au", "Cu", "Cu", "Cu", "Cu", "Cu", "Cu", "Cu", "Au", "Au", "Au", "Au", "Au", "Au", "Au", "Cu", "Cu", "Cu", "Cu", "Cu", "Cu", "Cu", "Au", "Au", "Au", "Au", "Au", "Au", "Au", "Cu", "Cu", "Cu", "Cu", "Cu", "Cu", "Cu", "Au", "Au", "Au", "Au", "Au", "Au", "Au"], "positions_angstrom": [[-4.715, -10.23, 5.501], [-4.715, -5.763, 5.501], [-4.715, -1.296, 5.501], [-4.715, -14.697, 5.501], [-1.996, -9.876, 5.5], [-1.996, -5.409, 5.5], [-1.996, -0.942, 5.5], [-1.996, -14.343, 5.5], [-3.49, -13.52, 6.234], [-3.49, -9.053, 6.234], [-3.49, -4.586, 6.234], [-3.49, -0.119, 6.234], [-0.77, -11.05, 6.234], [-0.77, -6.584, 6.234], [-0.77, -2.117, 6.234], [-0.77, -15.517, 6.234], [-2.409, -12.066, 6.985], [-2.409, -7.6, 6.985], [-2.409, -3.133, 6.985], [-2.409, -16.533, 6.985], [-5.129, -12.504, 6.985], [-5.129, -8.037, 6.985], [-5.129, -3.57, 6.985], [-5.129, -16.971, 6.985], [-0.999, -10.294, 7.987], [-0.999, -5.828, 7.987], [-0.999, -1.361, 7.987], [-0.999, -14.761, 7.987], [-3.719, -9.808, 7.987], [-3.719, -5.341, 7.987], [-3.719, -0.874, 7.987], [-3.719, -14.275, 7.987], [-5.311, -13.384, 8.744], [-5.311, -8.917, 8.744], [-5.311, -4.45, 8.744], [-5.311, -17.851, 8.744], [-2.591, -11.186, 8.743], [-2.591, -6.719, 8.743], [-2.591, -2.252, 8.743], [-2.591, -15.653, 8.743], [-4.193, -12.037, 9.532], [-4.193, -7.57, 9.532], [-4.193, -3.103, 9.532], [-4.193, -16.504, 9.532], [-1.473, -12.532, 9.532], [-1.473, -8.065, 9.532], [-1.473, -3.598, 9.532], [-1.473, -16.998, 9.532], [-2.76, -10.325, 10.521], [-2.764, -5.849, 10.522], [-2.767, -1.376, 10.522], [-2.76, -14.785, 10.53], [-0.041, -9.794, 10.517], [-0.048, -5.317, 10.524], [-0.047, -0.845, 10.525], [-0.04, -14.26, 10.527], [-1.64, -13.404, 11.317], [-1.648, -8.954, 11.309], [-1.659, -4.465, 11.314], [-1.655, -0.003, 11.321], [-4.366, -11.168, 11.314], [-4.37, -6.698, 11.304], [-4.374, -2.214, 11.324], [-4.362, -15.637, 11.326], [-0.536, -12.007, 12.063], [-0.54, -7.554, 12.054], [-0.556, -3.054, 12.066], [-0.514, -16.503, 12.108], [-3.239, -12.546, 12.096], [-3.262, -8.112, 12.049], [-3.27, -3.616, 12.065], [-3.264, -17.033, 12.082], [-4.549, -10.299, 13.071], [-4.548, -5.843, 13.064], [-4.557, -1.344, 13.117], [-4.53, -14.793, 13.101], [-1.822, -9.83, 13.083], [-1.841, -5.325, 13.08], [-1.847, -0.869, 13.073], [-1.807, -14.25, 13.094], [-3.436, -13.383, 13.851], [-3.444, -8.91, 13.836], [-3.475, -4.444, 13.852], [-3.419, -17.85, 13.898], [-0.7, -11.187, 13.865], [-0.725, -6.73, 13.816], [-0.751, -2.258, 13.856], [-0.728, -15.652, 13.867], [-2.269, -12.034, 14.745], [-2.262, -7.585, 14.496], [-2.308, -3.128, 14.577], [-2.26, -16.492, 14.537], [-4.984, -12.541, 14.501], [-4.975, -8.034, 14.556], [-5.038, -3.616, 14.506], [-4.962, -16.944, 14.826], [-4.969, -7.892, 16.443], [-6.484, -23.465, 16.586], [-8.34, -10.692, 16.129], [-5.213, -15.65, 16.35], [-7.054, -13.014, 16.381], [-4.766, -18.304, 16.263], [-7.99, -21.065, 16.47], [-5.6, -10.446, 16.528], [-7.645, -8.191, 16.625], [-4.386, -13.169, 16.666], [-7.443, -18.494, 16.366], [-7.954, -15.46, 16.521], [-5.288, -20.819, 16.656], [-3.716, -23.432, 16.495], [-6.642, -9.31, 18.692], [-8.158, -24.563, 18.683], [-5.193, -11.842, 18.735], [-7.426, -16.986, 18.631], [-8.962, -14.441, 18.689], [-6.044, -19.355, 18.594], [-4.288, -22.076, 18.686], [-3.9, -9.296, 18.59], [-5.418, -24.592, 18.686], [-7.852, -11.802, 18.605], [-4.68, -16.921, 18.607], [-6.237, -14.387, 18.573], [-8.755, -19.498, 18.586], [-7.002, -21.983, 18.698], [-4.331, -7.774, 20.801], [-5.885, -23.089, 20.801], [-8.216, -10.327, 20.801], [-5.108, -15.432, 20.801], [-6.662, -12.879, 20.801], [-8.994, -17.984, 20.801], [-7.44, -20.537, 20.801], [-5.497, -10.327, 20.801], [-7.051, -7.774, 20.801], [-3.943, -12.879, 20.801], [-6.274, -17.984, 20.801], [-7.828, -15.432, 20.801], [-4.72, -20.537, 20.801], [-8.605, -23.089, 20.801], [-5.86, -8.778, 23.017], [-7.414, -24.094, 23.017], [-4.306, -11.331, 23.017], [-6.637, -16.436, 23.017], [-8.191, -13.883, 23.017], [-5.083, -18.988, 23.017], [-8.968, -21.541, 23.017], [-8.58, -8.778, 23.017], [-4.694, -24.094, 23.017], [-7.025, -11.331, 23.017], [-3.917, -16.436, 23.017], [-5.471, -13.884, 23.017], [-7.802, -18.989, 23.017], [-6.248, -21.541, 23.017]]}, "structure_relaxed_by_DFT": {"cell_angstrom": [[-5.439, 0.0, 0.0], [0.0, -17.868, 0.0], [0.0, 0.0, 28.517]], "elements": ["O", "O", "O", "O", "O", "O", "O", "O", "Ru", "Ru", "Ru", "Ru", "Ru", "Ru", "Ru", "Ru", "O", "O", "O", "O", "O", "O", "O", "O", "O", "O", "O", "O", "O", "O", "O", "O", "Ru", "Ru", "Ru", "Ru", "Ru", "Ru", "Ru", "Ru", "O", "O", "O", "O", "O", "O", "O", "O", "O", "O", "O", "O", "O", "O", "O", "O", "Ru", "Ru", "Ru", "Ru", "Ru", "Ru", "Ru", "Ru", "O", "O", "O", "O", "O", "O", "O", "O", "O", "O", "O", "O", "O", "O", "O", "O", "Ru", "Ru", "Ru", "Ru", "Ru", "Ru", "Ru", "Ru", "O", "O", "O", "O", "O", "O", "O", "O", "Cu", "Cu", "Cu", "Cu", "Cu", "Cu", "Cu", "Au", "Au", "Au", "Au", "Au", "Au", "Au", "Cu", "Cu", "Cu", "Cu", "Cu", "Cu", "Cu", "Au", "Au", "Au", "Au", "Au", "Au", "Au", "Cu", "Cu", "Cu", "Cu", "Cu", "Cu", "Cu", "Au", "Au", "Au", "Au", "Au", "Au", "Au", "Cu", "Cu", "Cu", "Cu", "Cu", "Cu", "Cu", "Au", "Au", "Au", "Au", "Au", "Au", "Au"], "positions_angstrom": [[-4.715, -10.23, 5.501], [-4.715, -5.763, 5.501], [-4.715, -1.296, 5.501], [-4.715, -14.697, 5.501], [-1.996, -9.876, 5.5], [-1.996, -5.409, 5.5], [-1.996, -0.942, 5.5], [-1.996, -14.343, 5.5], [-3.49, -13.52, 6.234], [-3.49, -9.053, 6.234], [-3.49, -4.586, 6.234], [-3.49, -0.119, 6.234], [-0.77, -11.05, 6.234], [-0.77, -6.584, 6.234], [-0.77, -2.117, 6.234], [-0.77, -15.517, 6.234], [-2.409, -12.066, 6.985], [-2.409, -7.6, 6.985], [-2.409, -3.133, 6.985], [-2.409, -16.533, 6.985], [-5.129, -12.504, 6.985], [-5.129, -8.037, 6.985], [-5.129, -3.57, 6.985], [-5.129, -16.971, 6.985], [-0.999, -10.294, 7.987], [-0.999, -5.828, 7.987], [-0.999, -1.361, 7.987], [-0.999, -14.761, 7.987], [-3.719, -9.808, 7.987], [-3.719, -5.341, 7.987], [-3.719, -0.874, 7.987], [-3.719, -14.275, 7.987], [-5.311, -13.384, 8.744], [-5.311, -8.917, 8.744], [-5.311, -4.45, 8.744], [-5.311, -17.851, 8.744], [-2.591, -11.186, 8.743], [-2.591, -6.719, 8.743], [-2.591, -2.252, 8.743], [-2.591, -15.653, 8.743], [-4.193, -12.037, 9.532], [-4.193, -7.57, 9.532], [-4.193, -3.103, 9.532], [-4.193, -16.504, 9.532], [-1.473, -12.532, 9.532], [-1.473, -8.065, 9.532], [-1.473, -3.598, 9.532], [-1.473, -16.998, 9.532], [-2.75, -10.318, 10.518], [-2.751, -5.845, 10.524], [-2.762, -1.368, 10.521], [-2.748, -14.781, 10.526], [-0.03, -9.801, 10.521], [-0.032, -5.318, 10.527], [-0.04, -0.856, 10.518], [-0.026, -14.266, 10.526], [-1.634, -13.41, 11.315], [-1.644, -8.955, 11.304], [-1.653, -4.466, 11.31], [-1.651, -0.005, 11.307], [-4.362, -11.173, 11.308], [-4.365, -6.698, 11.303], [-4.376, -2.215, 11.313], [-4.358, -15.639, 11.323], [-0.528, -12.023, 12.056], [-0.537, -7.554, 12.042], [-0.56, -3.056, 12.058], [-0.505, -16.514, 12.094], [-3.24, -12.552, 12.079], [-3.26, -8.109, 12.04], [-3.274, -3.617, 12.049], [-3.249, -17.015, 12.076], [-4.548, -10.318, 13.064], [-4.552, -5.844, 13.06], [-4.565, -1.344, 13.084], [-4.541, -14.804, 13.088], [-1.821, -9.829, 13.068], [-1.839, -5.321, 13.072], [-1.85, -0.86, 13.058], [-1.813, -14.263, 13.077], [-3.454, -13.396, 13.829], [-3.457, -8.922, 13.82], [-3.477, -4.443, 13.831], [-3.432, -17.861, 13.873], [-0.71, -11.188, 13.855], [-0.739, -6.726, 13.809], [-0.762, -2.239, 13.843], [-0.751, -15.666, 13.847], [-2.303, -12.023, 14.691], [-2.266, -7.608, 14.467], [-2.319, -3.122, 14.528], [-2.278, -16.513, 14.524], [-5.0, -12.553, 14.477], [-4.986, -8.039, 14.508], [-5.036, -3.587, 14.479], [-4.977, -16.971, 14.783], [-4.915, -7.947, 16.389], [-6.48, -23.477, 16.455], [-8.422, -10.675, 16.091], [-5.17, -15.65, 16.306], [-7.067, -12.965, 16.32], [-4.787, -18.312, 16.267], [-8.002, -21.068, 16.408], [-5.675, -10.47, 16.489], [-7.6, -8.187, 16.578], [-4.404, -13.171, 16.614], [-7.426, -18.515, 16.307], [-7.931, -15.426, 16.459], [-5.301, -20.852, 16.61], [-3.726, -23.447, 16.442], [-6.7, -9.356, 18.634], [-8.214, -24.601, 18.61], [-5.259, -11.868, 18.66], [-7.462, -17.024, 18.538], [-9.0, -14.478, 18.607], [-6.084, -19.361, 18.51], [-4.322, -22.112, 18.618], [-3.938, -9.311, 18.482], [-5.46, -24.602, 18.576], [-7.912, -11.818, 18.506], [-4.704, -16.925, 18.522], [-6.264, -14.397, 18.475], [-8.8, -19.506, 18.472], [-7.032, -22.016, 18.587], [-4.302, -7.757, 20.679], [-5.856, -23.073, 20.679], [-8.187, -10.31, 20.679], [-5.079, -15.415, 20.679], [-6.633, -12.862, 20.679], [-8.964, -17.968, 20.679], [-7.41, -20.52, 20.679], [-5.468, -10.31, 20.679], [-7.022, -7.757, 20.679], [-3.913, -12.862, 20.679], [-6.245, -17.968, 20.679], [-7.799, -15.415, 20.679], [-4.69, -20.52, 20.679], [-8.576, -23.073, 20.679], [-5.83, -8.762, 22.895], [-7.385, -24.077, 22.895], [-4.276, -11.314, 22.895], [-6.608, -16.419, 22.895], [-8.162, -13.867, 22.895], [-5.054, -18.972, 22.895], [-8.939, -21.524, 22.895], [-8.55, -8.762, 22.895], [-4.665, -24.077, 22.895], [-6.996, -11.314, 22.895], [-3.888, -16.419, 22.895], [-5.442, -13.867, 22.895], [-7.773, -18.972, 22.895], [-6.219, -21.524, 22.895]]}, "notes_on_the_results": {"warnings": ["The ceramic's top, from which the height is taken, is at its highest O, and 0.23 Å above the bare face's. Of the atoms in its outer 1 Å, 2 of 8 O have risen by 0.14 to 0.23 Å. The rest have kept their heights within 0.1 Å."]}, "run_times": ["search of a film's placings with PET-MAD (152 atoms): 106 s on 16 vCPUs (AMD EPYC).", "r²SCAN+rVV10 relaxation of a slab, 5 runs (56 to 152 atoms): 74 to 739 s each on 16 vCPUs (AMD EPYC)."]}